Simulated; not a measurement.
{"material": "amorphous SiO₂/largely crystalline HfO₂ with an oxide layer of Lu, at 3.6×10¹⁴ cations/cm²", "family": "thinner and thicker dipole layers between amorphous silica and largely crystalline hafnia", "design": {"dopant": "Lu", "codopant": null, "share": 50, "cations": 4}, "added_cations_1e14_per_cm2": {"Lu": 3.63}, "method": "Learned potentials made this structure. NEP89 quenched the two films, and PET-MAD relaxed them, and then, with every mass set to 25 u, melted the middle of the stack at 5000 K, held it at 3200 K for 4.5 ps, cooled it to 1400 K in 9 ps and then to 100 K, and relaxed it. r²SCAN at 500 eV (PAW, Γ point, dipole correction) then relaxed it for up to 12 steps, towards 0.12 eV/Å. Atoms tagged 0 stayed where the potentials put them, and those tagged 2 moved as one body. The undoped stacks' and crystalline oxides' values were calculated beforehand in the DFT code, with the same PAW files. A threshold shift is the vacuum step of a blank, which is the same stack with a layer of HfO₂, less this stack's. The blank's layer has as many cations as this one. What HSE06 adds to the blank is taken from a blank with eight. No cell was tested for whether bonds still join the silica to the hafnia.", "check_against_measurements": "At this dose the method failed its check. With La, Al and Y, mean shifts from the blank were 0.165 V off, where predicting no shift gives 0.166, though the three came out in the measured order. From the stack with no layer, which wasn't the check's zero, they were 0.05 V off. The measured values were interpolated or scaled from other doses, and the other elements and quantities are unchecked at this one. No measured shift was compared for Lu.", "limits": "There is no silicon channel, gate metal or fixed charge, and the layer was put at the interface by hand. The potentials have no explicit long-range electrostatics. PET-MAD's energies favour large dipoles more than r²SCAN's do, so it probably exaggerates differences between layers. The slab's free faces can set its gap. The melt's height is fixed by an assumed volume for each oxide, which the added thickness mostly repeats.", "note": "This is one small glass. Its step scatters from glass to glass by 0.6 to 1.2 V, depending on the layer, so only the mean of many is a prediction. A state's shares are as the DFT code divides it among the atoms, and another division would give other shares.", "zero_of_the_shifts": "The blank only adds HfO₂ to HfO₂, which should shift nothing, yet its vacuum step lies 0.21 ± 0.05 V from that of the stack with no layer, for an unknown cause. So the zero of these shifts is unsure by about that much, and those from the blank were mostly more negative than the measured ones. This layer's mean shift is negative from the blank and positive from the stack with no layer, so the calculation doesn't show which way it moves a threshold.", "threshold_shift_of_all_cells_V": {"mean": -0.047, "standard_error": 0.087, "cells": 128, "mean_from_the_stack_with_no_layer": 0.166}, "r2SCAN": {"vacuum_step_hafnia_less_silica_eV": -2.439, "slab_gap_eV": 3.829, "highest_filled_state_shares": {"O": 0.93, "Si": 0.03, "Hf": 0.0, "Lu": 0.03}, "lowest_empty_state_shares": {"O": 0.39, "Si": 0.0, "Hf": 0.6, "Lu": 0.0}, "threshold_shift_V": 0.778, "largest_force_left_eV_per_angstrom": 0.063, "dopants": {"Lu": {"effective_coordination_number": 4.55, "oxygen_bond_angstrom": 2.186, "share_of_its_oxygens_on_Si": 0.8, "share_of_its_oxygens_on_Hf": 0.27}}, "Si_O_Si_bridges": 38, "oxygens_on_one_Si": 21, "O_O_bonds": 0}, "structure_from_the_learned_potentials": {"cell_angstrom": [10.5, 10.5, 28.0], "elements": "O Si O O O O Si O O O Si O O O Si O O Si O Si O Si O O O Si O Si Si O Si Si O O O O Si O O O O O Si O O O O O Si Si Si Si O O O O O O O O Si O O Si Si Si O O Si O Si O O Hf O Hf Hf Hf Hf O Hf O Hf Hf O O Hf O Hf O Hf O Hf O O Hf O O O Hf O Hf O O O O O O O O O O Hf O O O O O O O O O O O Hf Hf Hf O Hf O O Hf O O O O Hf O Hf O Hf O O O Lu O Lu O O O Lu O O Lu", "tags": "0101000010011010010001010111010000100011110111101101010110111110100100111122112212211212121122221111122122211221212221111222122111121211122221211111111111", "positions_angstrom": [[2.121, 7.28, 5.336], [6.627, 8.944, 10.034], [10.264, 1.556, 8.071], [3.392, 3.068, 11.709], [2.691, 8.242, 7.825], [8.355, 8.876, 6.89], [4.831, 10.38, 6.22], [0.05, 10.174, 6.11], [1.506, 7.7, 18.44], [6.27, 8.581, 8.458], [0.687, 0.964, 6.847], [1.892, 7.324, 12.417], [1.478, 2.719, 9.998], [10.127, 7.461, 5.707], [0.901, 6.468, 11.458], [0.096, 8.623, 8.123], [5.405, 4.219, 6.486], [4.383, 5.826, 9.97], [1.073, 3.748, 7.676], [0.381, 2.865, 8.83], [3.674, 9.359, 5.641], [8.38, 2.846, 10.547], [3.021, 3.514, 5.813], [9.349, 9.859, 12.863], [0.8, 4.905, 5.352], [6.07, 6.702, 11.98], [8.472, 6.35, 15.448], [3.686, 3.096, 13.342], [0.868, 6.426, 5.92], [3.186, 4.757, 9.735], [1.425, 3.586, 6.1], [3.498, 0.993, 8.442], [4.831, 1.484, 5.745], [4.603, 10.494, 7.812], [7.974, 9.785, 10.462], [6.742, 6.724, 6.728], [9.913, 8.779, 6.66], [4.023, 2.496, 8.044], [3.478, 0.717, 10.027], [8.2, 4.177, 11.457], [3.239, 6.974, 15.84], [4.952, 7.587, 12.798], [6.857, 8.356, 6.972], [6.753, 7.509, 10.762], [1.389, 4.896, 11.537], [6.896, 2.368, 10.13], [3.861, 7.317, 10.144], [1.055, 6.288, 7.538], [2.885, 8.607, 18.786], [9.43, 5.045, 15.254], [1.317, 7.613, 8.428], [8.652, 5.306, 12.484], [0.813, 2.128, 5.697], [9.84, 6.324, 11.947], [2.126, 0.716, 7.59], [5.23, 5.442, 11.331], [2.555, 2.14, 14.031], [6.137, 9.443, 5.976], [9.496, 3.416, 9.481], [1.105, 7.206, 9.996], [2.67, 0.541, 14.328], [9.101, 4.444, 13.798], [2.701, 9.644, 17.431], [5.452, 5.758, 7.099], [8.352, 0.158, 11.822], [3.242, 7.932, 6.308], [4.287, 6.706, 6.492], [5.425, 9.788, 10.726], [4.372, 2.923, 6.501], [5.309, 5.519, 8.706], [2.341, 3.854, 10.745], [7.318, 6.17, 12.859], [7.783, 2.145, 18.683], [7.764, 6.011, 17.272], [2.598, 3.461, 20.643], [4.349, 4.875, 21.129], [4.4, 5.981, 17.25], [9.454, 3.389, 18.449], [4.348, 10.122, 21.142], [6.103, 5.987, 20.849], [6.144, 8.531, 18.549], [9.597, 3.457, 20.647], [0.848, 4.872, 21.129], [9.926, 9.588, 14.745], [2.602, 4.979, 17.21], [2.598, 0.735, 20.846], [9.766, 8.353, 18.605], [4.347, 8.748, 22.614], [0.962, 0.367, 17.304], [7.844, 3.5, 22.602], [4.313, 0.601, 17.378], [7.845, 4.67, 18.957], [9.599, 2.206, 22.231], [2.598, 8.709, 20.659], [4.345, 3.503, 22.6], [0.849, 10.121, 21.142], [8.161, 0.222, 15.296], [0.49, 7.996, 15.206], [2.329, 1.815, 17.406], [1.226, 6.663, 16.521], [4.288, 9.825, 19.1], [7.85, 4.873, 21.132], [0.848, 6.307, 22.66], [7.916, 9.88, 18.964], [4.349, 1.064, 22.659], [6.095, 3.463, 20.645], [6.096, 8.71, 20.659], [0.786, 4.103, 18.961], [6.022, 4.704, 16.978], [0.849, 1.063, 22.661], [0.851, 3.501, 22.6], [0.658, 10.036, 19.081], [2.599, 7.454, 22.238], [4.407, 4.685, 18.992], [7.854, 6.307, 22.663], [9.598, 0.73, 20.851], [6.1, 0.735, 20.849], [6.186, 1.84, 16.673], [8.939, 4.183, 16.605], [1.174, 0.201, 15.122], [6.055, 9.96, 17.161], [9.6, 5.985, 20.845], [9.596, 8.706, 20.658], [4.348, 6.308, 22.658], [6.115, 3.275, 18.405], [7.847, 10.12, 21.144], [6.099, 2.211, 22.23], [6.081, 7.201, 17.012], [2.681, 3.493, 18.516], [9.901, 1.664, 17.456], [4.439, 2.164, 18.645], [2.599, 2.211, 22.228], [4.012, 0.441, 15.334], [2.597, 5.987, 20.844], [9.924, 6.608, 17.627], [2.958, 10.12, 13.059], [7.941, 0.607, 17.322], [7.849, 1.062, 22.664], [9.6, 7.453, 22.238], [0.849, 8.748, 22.614], [6.1, 7.456, 22.24], [5.103, 2.276, 13.312], [7.844, 8.747, 22.616], [7.875, 7.444, 18.744], [3.53, 9.013, 11.292], [9.057, 1.561, 11.343], [6.174, 0.924, 14.586], [3.691, 4.572, 13.917], [9.712, 9.586, 16.94], [4.124, 7.486, 18.636], [3.343, 6.588, 13.762], [0.52, 5.219, 15.383], [6.946, 0.548, 12.593], [5.352, 1.478, 11.166]]}, "structure_after_r2SCAN": {"cell_angstrom": [10.5, 10.5, 28.0], "elements": "O Si O O O O Si O O O Si O O O Si O O Si O Si O Si O O O Si O Si Si O Si Si O O O O Si O O O O O Si O O O O O Si Si Si Si O O O O O O O O Si O O Si Si Si O O Si O Si O O Hf O Hf Hf Hf Hf O Hf O Hf Hf O O Hf O Hf O Hf O Hf O O Hf O O O Hf O Hf O O O O O O O O O O Hf O O O O O O O O O O O Hf Hf Hf O Hf O O Hf O O O O Hf O Hf O Hf O O O Lu O Lu O O O Lu O O Lu", "tags": "0101000010011010010001010111010000100011110111101101010110111110100100111122112212211212121122221111122122211221212221111222122111121211122221211111111111", "positions_angstrom": [[2.121, 7.28, 5.336], [6.665, 8.973, 10.009], [10.264, 1.556, 8.071], [3.496, 3.213, 11.626], [2.691, 8.242, 7.825], [8.355, 8.876, 6.89], [4.831, 10.38, 6.22], [0.05, 10.174, 6.11], [1.748, 8.057, 18.31], [6.27, 8.581, 8.458], [0.687, 0.964, 6.847], [1.876, 7.507, 12.366], [1.46, 2.81, 10.037], [10.127, 7.461, 5.707], [0.922, 6.561, 11.456], [0.096, 8.623, 8.123], [5.405, 4.219, 6.486], [4.374, 5.911, 9.939], [1.073, 3.748, 7.676], [0.381, 2.865, 8.83], [3.674, 9.359, 5.641], [8.412, 2.902, 10.494], [3.021, 3.514, 5.813], [9.465, 9.96, 12.763], [0.8, 4.905, 5.352], [6.097, 6.754, 11.957], [8.758, 6.685, 15.265], [3.873, 3.296, 13.237], [0.868, 6.426, 5.92], [3.122, 4.898, 9.688], [1.425, 3.586, 6.1], [3.498, 0.993, 8.442], [4.831, 1.484, 5.745], [4.603, 10.494, 7.812], [8.028, 9.82, 10.393], [6.742, 6.724, 6.728], [9.913, 8.779, 6.66], [4.023, 2.496, 8.044], [3.45, 0.716, 10.023], [8.255, 4.194, 11.457], [3.465, 7.302, 15.687], [5.027, 7.674, 12.779], [6.857, 8.356, 6.972], [6.82, 7.555, 10.76], [1.472, 5.007, 11.62], [6.931, 2.42, 10.084], [3.906, 7.417, 10.112], [1.055, 6.288, 7.538], [3.128, 8.969, 18.635], [9.696, 5.358, 15.094], [1.317, 7.613, 8.428], [8.693, 5.377, 12.424], [0.813, 2.128, 5.697], [9.844, 6.416, 11.866], [2.126, 0.716, 7.59], [5.212, 5.527, 11.306], [2.726, 2.369, 13.935], [6.137, 9.443, 5.976], [9.496, 3.477, 9.417], [1.131, 7.224, 9.981], [2.88, 0.779, 14.213], [9.276, 4.61, 13.741], [2.943, 10.014, 17.318], [5.452, 5.758, 7.099], [8.43, 0.211, 11.723], [3.242, 7.932, 6.308], [4.287, 6.706, 6.492], [5.478, 9.845, 10.689], [4.372, 2.923, 6.501], [5.309, 5.519, 8.706], [2.351, 3.965, 10.729], [7.329, 6.168, 12.833], [8.042, 2.543, 18.527], [8.033, 6.389, 17.095], [2.871, 3.851, 20.469], [4.621, 5.265, 20.955], [4.666, 6.366, 17.069], [9.725, 3.769, 18.297], [4.621, 10.512, 20.968], [6.375, 6.377, 20.674], [6.406, 8.925, 18.36], [9.87, 3.847, 20.473], [1.121, 5.263, 20.955], [10.135, 9.866, 14.624], [2.861, 5.333, 17.051], [2.87, 1.125, 20.672], [10.035, 8.717, 18.445], [4.62, 9.138, 22.44], [1.209, 0.738, 17.132], [8.117, 3.89, 22.427], [4.566, 0.983, 17.247], [8.111, 5.064, 18.789], [9.872, 2.596, 22.057], [2.87, 9.099, 20.485], [4.617, 3.893, 22.426], [1.122, 10.511, 20.968], [8.43, 0.61, 15.157], [0.73, 8.326, 15.137], [2.588, 2.171, 17.262], [1.469, 6.973, 16.408], [4.593, 10.215, 18.931], [8.123, 5.263, 20.958], [1.12, 6.697, 22.486], [8.146, 10.284, 18.805], [4.621, 1.454, 22.485], [6.368, 3.853, 20.471], [6.368, 9.1, 20.485], [1.059, 4.496, 18.799], [6.292, 5.087, 16.796], [1.122, 1.453, 22.486], [1.124, 3.892, 22.425], [0.916, 10.41, 18.917], [2.871, 7.844, 22.064], [4.675, 5.078, 18.814], [8.126, 6.697, 22.488], [9.871, 1.12, 20.677], [6.373, 1.125, 20.674], [6.407, 2.208, 16.553], [9.222, 4.553, 16.476], [1.39, 0.469, 14.995], [6.315, 10.321, 16.938], [9.872, 6.375, 20.67], [9.869, 9.096, 20.483], [4.621, 6.698, 22.484], [6.374, 3.662, 18.223], [8.12, 10.51, 20.97], [6.371, 2.601, 22.055], [6.342, 7.578, 16.854], [2.947, 3.862, 18.346], [10.169, 2.041, 17.327], [4.696, 2.557, 18.502], [2.872, 2.602, 22.054], [4.211, 0.705, 15.225], [2.87, 6.377, 20.67], [10.176, 6.949, 17.494], [3.15, 10.339, 12.962], [8.208, 1.005, 17.175], [8.121, 1.452, 22.49], [9.872, 7.843, 22.064], [1.121, 9.138, 22.44], [6.373, 7.846, 22.066], [5.274, 2.451, 13.2], [8.116, 9.137, 22.441], [8.141, 7.846, 18.557], [3.511, 9.172, 11.163], [9.122, 1.613, 11.247], [6.378, 1.123, 14.49], [3.918, 4.743, 13.871], [9.936, 9.95, 16.804], [4.374, 7.872, 18.461], [3.374, 6.719, 13.644], [0.788, 5.575, 15.178], [7.035, 0.603, 12.514], [5.402, 1.526, 11.117]]}, "run_times": ["melt and quench of 2 cells with the learned potential PET-MAD, 64 runs (154 atoms): 1,735 to 4,875 s each on 4 vCPUs (AMD EPYC, Intel Xeon).", "r²SCAN relaxation, 128 runs (154 atoms): 93 to 988 s each on 16 vCPUs (AMD EPYC, Intel Xeon).", "HSE06 single point, 4 runs (154 atoms): 385 to 633 s each on 16 vCPUs (AMD EPYC, Intel Xeon)."]}